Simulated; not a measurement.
{"formula": "MgCdSi2P4", "space_group": "I-4", "property": "point defect", "of": {"defect": "Mg on Cd's site"}, "method": {"name": "r²SCAN supercell at one k-point, searched from several starting structures in PBEsol, corrected for its size, and set against HSE06's band edges", "program": "VASP 6.6.1, with our DFT code for the band edges and the permittivity, and pydefect 0.10.1 for the correction", "known_error": "This sort of defect wasn't checked systematically, but donors' levels deeper than 0.1 eV were 0.4 eV from measured ones on average, and anion vacancies' 0.6 eV; formation energies were 0.5 eV off for Schottky and Frenkel pairs, nearly all in halides, and a like calculation of neutral oxygen vacancies was 0.8 eV off."}, "notes": ["Charges from +2 to −2 were calculated, in a supercell of 48 atoms whose images lie 10.4 Å apart. There, at one mean-value k-point, away from Γ, VASP relaxed 15 defect structures with PBEsol, and then, with r²SCAN, the best at each charge that the defect held. A relaxation stops, often at its first step in the second functional, once it is predicted to gain under 4 meV more in the first or 8 meV in the second, and that gain is counted. One that runs out of steps may have up to 50 meV left. The size correction (after Kumagai and Oba) uses a static permittivity of 10.9 to 11.1 by axis.", "An electron that might trap itself beside it wasn't sought. Places off the site weren't searched at a charge of 0, and so small an ion may lie lower at one. Only the nearest neighbours are listed, so longer bonds may be left out.", "The remaining notes are on the crystal's structure and ground state.", "The gap in r²SCAN is typically 20 to 30% too narrow, by our tests."], "caution": "Some of these results are doubtful; see the notes after them.", "values": {"host_band_gap_eV": 2.11, "stable_charges": [0], "transition_levels": [], "formation_energy_with_fermi_level_at_valence_band_top_eV": {"0": -0.04}, "formation_energy_with_fermi_level_in_mid_gap_eV": -0.04, "growth_for_these_energies": {"favours_the_defect": "most", "chemical_potentials_from_elements_at_0_K_eV": {"Mg": -1.01, "Cd": -0.08}, "in_equilibrium_with": ["solid MgSiP₂ from the Materials Project"]}, "opposite_growth": {"chemical_potentials_from_elements_at_0_K_eV": {"Mg": -1.0, "Cd": -0.04}, "in_equilibrium_with": ["solid CdSiP₂ from the Materials Project"], "adds_to_formation_energy_eV": 0.03}}, "structure": {"cell": {"a": 5.702, "c": 10.355}, "sites": [["Mg", "2a", 0, 0, 0], ["Cd", "2c", 0, 0.5, 0.25], ["Si", "2b", 0, 0, 0.5], ["Si", "2d", 0, 0.5, 0.75], ["P", "8g", 0.2056, 0.253, 0.6231]], "relaxed_in": "r²SCAN", "starting_structure": "a calculated one from the Open Quantum Materials Database"}, "ground_state": {"method": "r²SCAN", "program": "our DFT code", "energy_above_hull_meV_per_atom": 0, "magnetic_order": "none"}, "notes_on_the_results": {"notes": ["Aligned by the mean electrostatic potential, HSE06's valence-band top lies 0.30 eV below r²SCAN's, and its conduction-band bottom 0.08 eV above r²SCAN's, whose gap is 1.73 eV with the supercell's settings. Unless it is said below, a deep level stays put while those edges move, so its depth changes by that edge's shift.", "The defect is neutral at every Fermi level, with no level in the gap.", "At a charge of 0, it has 4 P at 2.56 Å, where Cd had 4 P at 2.57 Å.", "With the Fermi level at the valence-band top, the formation energy is 1.33 eV at a charge of +2. By these runs that charge is never stable, and in a larger cell the defect may not keep it.", "When neutral it costs about nothing, so it mixes freely with the host."]}, "run_times": {"this_property": ["Our DFT code, r²SCAN single point (8 atoms, 4×4×4 k-mesh): 4 s on 4 vCPUs (AMD EPYC 9R05).", "Our DFT code, HSE06 single point with band energies (8 atoms, 4×4×4 k-mesh, bands at 2 k-points): 31 s on 16 vCPUs (AMD EPYC).", "Our DFT code, r²SCAN single point with band energies (8 atoms, 5×5×5 k-mesh, bands at 4 k-points): 8 s on 4 vCPUs (Intel Xeon 6975P-C).", "Our DFT code, r²SCAN DFPT Γ-point phonons, permittivity and Born charges with their ground state (8 atoms, 5×5×5 k-mesh, further k-points of its own for the field's response): 2.2 min on 4 vCPUs (Intel Xeon Platinum 8488C).", "pydefect, finite-size charge corrections, 14 runs: 2 to 5 s each on 4 vCPUs, summing to 31 s.", "Its runs, timed or not, include those on the perfect crystal, and any on an element, but not those behind its hull of competing phases."]}}